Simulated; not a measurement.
{"material": "YC₂ on InAlAs₂(001)", "family": "metallic compounds on III–V and II–VI semiconductors", "design": {"semiconductor": "InAlAs2", "face": "(001)", "contact": "YC2"}, "name": "YC₂ on InAlAs₂(001)", "semiconductor": "InAlAs2", "semiconductor_face": "(001)", "contact": "YC2", "contact_structure": "relaxed from COD 1532420", "contact_space_group": "I4/mmm", "spin": "none, so any magnetic order is left out", "terminating_element": null, "segregated_element": null, "method": "Periodic cells of alternating semiconductor and contact, each with two interfaces and its own orientation of the contact, which takes the strain. The learned potential PET-MAD chose each cell's endings and arrangement. Our DFT code then relaxed all but the semiconductor's middle in r²SCAN (with that build's own PAW datasets, at 480 eV). That build's own runs of the bulk crystals set its energies and levels against tables of the crystals' lattices, energies of formation and HSE06 band edges. Those tables and the comparison with measurements were made beforehand, with older builds of our DFT code. A barrier joins r²SCAN's Fermi level to the bulk's HSE06 band edges through the electrostatic potential in that middle, with spin–orbit coupling in the valence edge. It and the interface energy are means of the cell's two interfaces. The interface energy is against the bulk semiconductor and the strained contact, whose strain energy is the learned potential's, at the chemical potentials given, which are in the middle of any range that is left free, and against the pure element for any added atoms. That with no reservoir has each cell at the potentials that favour it least, of those that the two crystals allow with the difference between the two mixed elements held as given. A relaxation has settled once its forces are under 0.12 eV/Å and the next step promises under 0.03 eV, or once they are under 0.35 eV/Å and two steps have gained under 0.03 eV.", "check_against_measurements": {"summary": "This method failed its comparison with measurements on such contacts. Against 47 published barriers of cleanly laid contacts on III–V crystals, nearly all pure metals and two on an antimony-covered face, it was 0.30 eV off (root mean square), and 0.19 eV too low on average. The difference between two contacts on one crystal was 0.22 eV off, which is worse than the 0.17 eV of predicting none, though the difference between two semiconductors under one metal did beat that. These compounds, the ordered alloys and interface energies are unchecked. So these values are this method's, and aren't known to be a real contact's.", "properties": {}}, "notes": ["with one cell, the barrier is that of the arrangement found, and another search could give a different one", "arsenic's chemical potential is against its layers as r²SCAN relaxed them, which lie much further apart than in grey arsenic", "every interface is clean and at 0 K; the search lets the outer 3 to 4 Å of each crystal mix, which for a reactive metal can take up most or all of the contact, as that may be only 11 Å thick", "the search is short and can miss the lowest arrangement, and the barriers have no image lowering or band bending", "the k-mesh is shifted to leave out the zone's centre, so states at a band's very edge aren't sampled; a negative barrier means that the Fermi level lies in the band, and its size is rough", "VASP supplied the band edges' small steps from the k-mesh to the true extrema, and the spin–orbit shift", "the two mixed elements' chemical potentials differ as the energies of formation of InAs and AlAs do, or as nearly as the contact allows", "InAlAs₂ is an ordered crystal, which stands for the alloy with equal parts"], "caution": "Some of these results are doubtful; see the notes after them.", "electron_barrier_eV": 0.52, "hole_barrier_eV": 0.84, "hse06_band_gap_eV": 1.36, "interface_energy_J_per_m2": null, "interface_energy_with_no_reservoir_J_per_m2": null, "values_are": "means over the cells", "cells_without_a_result": 0, "barrier_standard_error_eV": 0.14, "barrier_standard_error_is": "from the 0.14 eV by which such a contact's cells usually scatter", "chemical_potentials_against_the_elements_eV": {"In": -0.37, "Al": -0.85, "As": -0.37, "Y": -0.67, "C": -0.34}, "cells": [{"contact_face": "(001)", "contact_strains_percent": [1.1, 1.1], "area_angstrom2": 69.1, "formula": "C36Al16As36In16Y25", "electron_barrier_eV": 0.52, "hole_barrier_eV": 0.84, "interface_energy_J_per_m2": null, "k_mesh": [4, 4, 1], "largest_force_eV_per_angstrom": 0.074, "relaxation_settled": true, "thickest_mixed_layer_angstrom": 0.4, "contact_atoms": 61, "contact_atoms_over_3.6_angstrom_from_the_semiconductors": 41, "structure_from_the_learned_potential": {"lattice_angstrom": [[8.311, 0.0, 0.0], [0.0, 8.311, 0.0], [-2.823, -0.74, 38.878]], "species": ["Y", "Y", "Y", "Y", "Y", "C", "C", "C", "C", "C", "C", "C", "Y", "Y", "Y", "Y", "Y", "C", "As", "As", "As", "As", "In", "In", "In", "In", "As", "As", "As", "As", "Al", "Al", "Al", "Al", "As", "As", "As", "As", "In", "In", "In", "In", "As", "As", "As", "As", "Al", "Al", "Al", "Al", "As", "As", "As", "As", "In", "In", "In", "In", "As", "As", "As", "As", "Al", "Al", "Al", "Al", "As", "As", "As", "As", "In", "In", "In", "In", "As", "As", "As", "As", "Al", "Al", "Al", "Al", "As", "As", "As", "As", "Y", "Y", "Y", "Y", "Y", "C", "C", "C", "C", "C", "C", "C", "C", "Y", "Y", "Y", "Y", "Y", "C", "C", "C", "C", "C", "C", "C", "C", "C", "C", "Y", "Y", "Y", "Y", "Y", "C", "C", "C", "C", "C", "C", "C", "C", "C", "C"], "cartesian_positions_angstrom": [[1.856, 2.104, -16.081], [0.161, 5.43, -16.274], [3.488, 7.056, -16.14], [6.805, 0.426, -15.89], [5.197, 3.724, -15.914], [5.93, 6.263, -15.597], [2.724, 4.546, -15.503], [1.054, 8.003, -15.489], [4.274, 1.226, -15.428], [7.716, 2.877, -15.524], [5.3, 3.745, -13.503], [6.736, 0.419, -13.477], [6.008, 6.257, -13.28], [0.986, 8.151, -13.084], [2.818, 4.349, -13.13], [4.414, 1.347, -13.055], [7.653, 2.816, -13.158], [1.893, 2.105, -12.877], [3.45, 7.052, -12.512], [0.272, 5.425, -13.362], [5.301, 3.969, -11.556], [6.94, 0.157, -11.533], [1.971, 2.575, -10.629], [2.223, 5.613, -10.265], [6.235, 6.206, -10.052], [6.157, 2.073, -9.838], [3.886, 2.044, -8.633], [0.13, 2.174, -8.642], [4.124, 6.23, -8.528], [0.142, 6.246, -8.67], [0.033, 0.031, -7.316], [0.037, 4.213, -7.238], [4.099, 8.325, -7.228], [4.159, 4.122, -7.241], [6.242, 0.014, -5.952], [6.252, 4.145, -5.917], [2.044, -0.004, -5.883], [2.096, 4.161, -5.88], [6.233, 6.233, -4.298], [6.233, 2.078, -4.298], [2.078, 6.233, -4.298], [2.078, 2.078, -4.298], [0.0, 6.233, -2.695], [0.0, 2.078, -2.695], [4.156, 6.233, -2.695], [4.156, 2.078, -2.695], [0.0, 0.0, -1.348], [0.0, 4.156, -1.348], [4.156, 8.311, -1.348], [4.156, 4.156, -1.348], [6.233, 0.0, 0.0], [6.233, 4.156, 0.0], [2.078, 0.0, 0.0], [2.078, 4.156, 0.0], [6.233, 6.233, 1.603], [6.233, 2.078, 1.603], [2.078, 6.233, 1.603], [2.078, 2.078, 1.603], [0.0, 6.233, 3.206], [0.0, 2.078, 3.206], [4.156, 6.233, 3.206], [4.156, 2.078, 3.206], [0.0, 0.0, 4.554], [0.0, 4.156, 4.554], [4.156, 8.311, 4.554], [4.156, 4.156, 4.554], [6.246, -0.047, 5.925], [6.25, 4.178, 5.858], [2.063, 0.018, 5.915], [2.059, 4.144, 5.936], [6.229, 2.105, 7.41], [2.016, 6.258, 7.505], [6.335, 6.173, 7.554], [2.053, 2.064, 7.565], [4.138, 6.139, 9.007], [4.21, 2.022, 9.072], [8.222, 2.112, 9.133], [0.06, 6.303, 9.317], [4.895, 8.19, 10.184], [4.098, 4.096, 10.391], [7.46, 0.14, 10.444], [8.244, 4.137, 10.547], [2.111, 3.357, 11.861], [6.029, 4.676, 11.875], [3.548, 7.721, 12.137], [7.382, 1.145, 12.896], [6.138, 7.069, 13.553], [4.744, 2.189, 13.584], [8.14, 3.782, 13.696], [1.705, 0.74, 13.675], [3.318, 5.358, 13.669], [2.313, 3.101, 13.872], [5.716, 4.548, 13.863], [4.008, 8.054, 14.049], [6.541, 7.149, 15.925], [4.878, 2.173, 15.941], [8.168, 3.82, 16.005], [1.478, 0.524, 16.013], [3.167, 5.483, 15.97], [4.006, 7.988, 16.435], [5.709, 4.651, 16.344], [2.337, 3.032, 16.441], [7.347, 1.352, 16.765], [0.688, 6.307, 16.778], [3.163, 5.515, 17.254], [8.181, 3.828, 17.302], [4.85, 2.163, 17.226], [1.507, 0.51, 17.302], [6.529, 7.174, 17.215], [4.02, 8.0, 19.078], [0.683, 6.33, 19.1], [5.665, 4.672, 18.859], [2.361, 3.007, 19.035], [7.326, 1.34, 19.115], [4.86, 2.177, 19.646], [1.48, 0.495, 19.725], [6.532, 7.162, 19.654], [3.154, 5.513, 19.624], [8.16, 3.846, 19.676], [4.003, 8.011, 20.365], [0.678, 6.335, 20.402], [5.668, 4.678, 20.15], [2.333, 2.993, 20.323], [7.33, 1.339, 20.416], [4.85, 2.204, 22.073], [1.504, 0.502, 22.164], [6.486, 7.154, 22.11], [3.177, 5.488, 22.003], [8.137, 3.851, 22.096]]}, "structure_relaxed_in_r2scan": {"lattice_angstrom": [[8.311, 0.0, 0.0], [0.0, 8.311, 0.0], [-2.773, -0.766, 38.891]], "species": ["Y", "Y", "Y", "Y", "Y", "C", "C", "C", "C", "C", "C", "C", "Y", "Y", "Y", "Y", "Y", "C", "As", "As", "As", "As", "In", "In", "In", "In", "As", "As", "As", "As", "Al", "Al", "Al", "Al", "As", "As", "As", "As", "In", "In", "In", "In", "As", "As", "As", "As", "Al", "Al", "Al", "Al", "As", "As", "As", "As", "In", "In", "In", "In", "As", "As", "As", "As", "Al", "Al", "Al", "Al", "As", "As", "As", "As", "In", "In", "In", "In", "As", "As", "As", "As", "Al", "Al", "Al", "Al", "As", "As", "As", "As", "Y", "Y", "Y", "Y", "Y", "C", "C", "C", "C", "C", "C", "C", "C", "Y", "Y", "Y", "Y", "Y", "C", "C", "C", "C", "C", "C", "C", "C", "C", "C", "Y", "Y", "Y", "Y", "Y", "C", "C", "C", "C", "C", "C", "C", "C", "C", "C"], "cartesian_positions_angstrom": [[1.855, 2.146, -16.107], [0.154, 5.44, -16.28], [3.459, 7.026, -16.138], [6.812, 0.434, -15.879], [5.163, 3.74, -15.906], [5.923, 6.28, -15.591], [2.746, 4.557, -15.52], [1.054, 8.029, -15.497], [4.269, 1.206, -15.435], [7.699, 2.893, -15.517], [5.311, 3.731, -13.532], [6.757, 0.426, -13.498], [6.006, 6.258, -13.269], [1.031, 8.158, -13.107], [2.828, 4.367, -13.16], [4.389, 1.326, -13.05], [7.687, 2.83, -13.155], [1.914, 2.109, -12.874], [3.48, 7.059, -12.392], [0.274, 5.44, -13.28], [5.29, 3.929, -11.597], [6.98, 0.17, -11.574], [1.983, 2.599, -10.643], [2.171, 5.576, -10.281], [6.204, 6.199, -10.083], [6.171, 2.054, -9.849], [3.889, 2.036, -8.65], [0.155, 2.147, -8.654], [4.098, 6.214, -8.543], [0.11, 6.239, -8.677], [0.03, 0.018, -7.315], [0.029, 4.196, -7.251], [4.1, 8.309, -7.244], [4.154, 4.113, -7.245], [6.238, 0.012, -5.945], [6.249, 4.143, -5.91], [2.048, -0.004, -5.88], [2.087, 4.159, -5.877], [6.233, 6.233, -4.298], [6.233, 2.078, -4.298], [2.078, 6.233, -4.298], [2.078, 2.078, -4.298], [0.0, 6.233, -2.695], [0.0, 2.078, -2.695], [4.156, 6.233, -2.695], [4.156, 2.078, -2.695], [0.0, 0.0, -1.348], [0.0, 4.156, -1.348], [4.156, 8.311, -1.348], [4.156, 4.156, -1.348], [6.233, 0.0, 0.0], [6.233, 4.156, 0.0], [2.078, 0.0, 0.0], [2.078, 4.156, 0.0], [6.233, 6.233, 1.603], [6.233, 2.078, 1.603], [2.078, 6.233, 1.603], [2.078, 2.078, 1.603], [0.0, 6.233, 3.206], [0.0, 2.078, 3.206], [4.156, 6.233, 3.206], [4.156, 2.078, 3.206], [0.0, 0.0, 4.554], [0.0, 4.156, 4.554], [4.156, 8.311, 4.554], [4.156, 4.156, 4.554], [6.243, -0.028, 5.932], [6.248, 4.192, 5.861], [2.064, 0.02, 5.918], [2.061, 4.16, 5.926], [6.231, 2.13, 7.431], [2.003, 6.258, 7.517], [6.324, 6.184, 7.555], [2.055, 2.082, 7.543], [4.135, 6.176, 9.01], [4.188, 2.068, 9.077], [8.249, 2.155, 9.118], [0.037, 6.34, 9.312], [4.901, 8.243, 10.169], [4.101, 4.146, 10.405], [7.449, 0.203, 10.44], [8.253, 4.178, 10.538], [2.111, 3.275, 11.853], [6.027, 4.735, 11.903], [3.587, 7.716, 12.157], [7.364, 1.17, 12.839], [6.19, 7.056, 13.631], [4.737, 2.178, 13.606], [8.152, 3.798, 13.684], [1.663, 0.663, 13.692], [3.276, 5.344, 13.663], [2.33, 3.009, 13.842], [5.652, 4.528, 13.869], [4.048, 8.041, 14.056], [6.512, 7.128, 15.968], [4.884, 2.162, 15.959], [8.161, 3.807, 16.01], [1.485, 0.48, 16.023], [3.13, 5.45, 15.968], [4.012, 7.97, 16.42], [5.7, 4.662, 16.366], [2.32, 2.979, 16.482], [7.35, 1.322, 16.774], [0.685, 6.319, 16.792], [3.164, 5.494, 17.254], [8.18, 3.815, 17.309], [4.836, 2.15, 17.244], [1.522, 0.493, 17.323], [6.524, 7.164, 17.266], [4.015, 8.001, 19.074], [0.712, 6.326, 19.112], [5.674, 4.663, 18.874], [2.351, 3.006, 19.032], [7.344, 1.32, 19.11], [4.89, 2.178, 19.668], [1.461, 0.501, 19.715], [6.562, 7.137, 19.673], [3.165, 5.504, 19.639], [8.158, 3.842, 19.691], [4.02, 7.982, 20.357], [0.711, 6.32, 20.416], [5.663, 4.675, 20.169], [2.356, 2.984, 20.321], [7.336, 1.325, 20.416], [4.859, 2.2, 22.095], [1.564, 0.485, 22.173], [6.497, 7.149, 22.115], [3.202, 5.457, 22.021], [8.114, 3.847, 22.087]]}}], "notes_on_the_results": {"why_null": "Values of interface_energy_J_per_m2 and interface_energy_with_no_reservoir_J_per_m2 that aren't known to be sound are left out.", "notes": ["in cell 1 the two interfaces together are rich in the semiconductor's anions, as the search could choose among a face's endings and add atoms; a real contact with fewer to draw on could have another barrier", "the search could add or remove atoms at the chemical potentials given, as if from a reservoir", "along (001) this ordered alloy is a stack of pure planes, and the search tried only three of each face's four endings, so which parent compound's layer meets the contact, and a surplus of up to a plane, may come from that limit or from only a slight preference"]}, "run_times": ["structure search with the learned potential PET-MAD (129 atoms): 654 s on 16 vCPUs (AMD EPYC).", "r²SCAN relaxation of a contact's cell in our DFT code (129 atoms): 297 s on 16 vCPUs (Intel Xeon).", "r²SCAN single point of a contact's cell in our DFT code (129 atoms): 117 s on 16 vCPUs (AMD EPYC).", "r²SCAN single point of the bulk semiconductor in our DFT code (4 atoms): 5 s on 16 vCPUs (AMD EPYC).", "r²SCAN single points of the bulk references in our DFT code, 5 runs (1 to 4 atoms): 6 to 15 s each on 8 vCPUs (AMD EPYC, Intel Xeon).", "r²SCAN single points of the bulk references in our DFT code, 2 runs (1 to 2 atoms): 5 s each on 16 vCPUs (AMD EPYC)."]}